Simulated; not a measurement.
{"formula": "Sr2Ta2O7", "space_group": "Fd-3m", "property": "Seebeck coefficient against doping and temperature", "of": {"carriers": "holes"}, "method": {"name": "Boltzmann equation at a constant relaxation time, on HSE06's bands with spin–orbit coupling, as our own script fitted them to its levels and r²SCAN's", "program": "The DFT code and BoltzTraP2 26.3.1", "known_error": "In our only tests with gaps over 1 eV in r²SCAN, on three oxides and TiCoSb, whose gaps reach 2.2 eV, it fell short of all 14 measured coefficients, typically by a third."}, "notes": ["BoltzTraP2 interpolated the bands from 22 k-points that symmetry leaves distinct, and misses further points near the edges by about 1 meV.", "Each mass is that of one parabolic band with as many holes and the same conductivity or Seebeck coefficient.", "While one sign of carrier conducts, the coefficient depends on how the relaxation time changes with energy, and not on its length. The second set of values has scattering in proportion to the density of states, which in doped crystals missed measurements by more, nearly always falling short, and sometimes had the wrong sign.", "Doping only moves the Fermi level in the static crystal's bands, which is crude at 10²¹ per cm³. Phonon drag and polarons are left out, and whether the crystal can be so doped or so heated isn't calculated.", "The remaining notes are on the crystal's structure and ground state.", "The gap in r²SCAN is typically 20 to 30% too narrow, by our tests."], "caution": "Some of these results are doubtful; see the notes after them.", "structure": {"origin_choice": 2, "cell": {"a": 10.64}, "sites": [["Sr", "16c", 0, 0, 0], ["Ta", "16d", 0.5, 0.5, 0.5], ["O", "8a", 0.125, 0.125, 0.125], ["O", "48f", 0.4378, 0.125, 0.125]], "relaxed_in": "r²SCAN", "starting_structure": "a guess, made by putting other elements into another crystal's structure, and relaxing or resizing it with learned potentials"}, "values": {"net_doping_per_cm3": [1e+18, 1e+19, 1e+20, 1e+21], "seebeck_coefficient_microvolt_per_K": {"300 K": [665, 467, 274, 109], "600 K": [756, 558, 360, 172], "900 K": [797, 599, 400, 205]}, "seebeck_coefficient_with_scattering_by_density_of_states_microvolt_per_K": {"300 K": [582, 386, 202, 58], "600 K": [690, 492, 297, 119], "900 K": [760, 562, 365, 183]}, "conductivity_over_relaxation_time_1e18_per_ohm_m_s": {"300 K": [0.014, 0.14, 1.4, 13], "600 K": [0.012, 0.12, 1.1, 10], "900 K": [0.0093, 0.093, 0.92, 8.5]}, "fermi_level_below_the_valence_band_top_eV": {"300 K": [-0.13, -0.07, 0.0, 0.09], "600 K": [-0.32, -0.2, -0.08, 0.06], "900 K": [-0.55, -0.37, -0.19, 0.01]}, "conductivity_mass_in_electron_masses": {"300 K": [2.0, 2.0, 2.0, 2.2], "600 K": [2.4, 2.4, 2.5, 2.7], "900 K": [3.0, 3.0, 3.0, 3.3]}, "seebeck_mass_in_electron_masses": {"300 K": [3.8, 3.8, 3.8, 4.0], "600 K": [3.8, 3.8, 3.8, 3.8], "900 K": [3.5, 3.5, 3.5, 3.4]}, "highest_power_factor_over_relaxation_time_1e10_W_per_m_K2_s": {"300 K": 16, "600 K": 31, "900 K": 36}, "doping_at_that_power_factor_per_cm3": {"300 K": 6e+20, "600 K": 1e+21, "900 K": 1e+21}, "seebeck_coefficient_at_that_power_factor_microvolt_per_K": {"300 K": 140, "600 K": 172, "900 K": 205}, "gap_of_these_bands_eV": 3.02}, "ground_state": {"method": "r²SCAN", "program": "dft", "energy_above_hull_meV_per_atom": 56, "magnetic_order": "none"}, "notes_on_the_results": {"notes": ["The bands are r²SCAN's, corrected by a fit to HSE06's own levels at 29 k-points. Near the edges the fit misses a point that is left out of it by about 2 meV, on average.", "The bands have a gap of 3.02 eV, against a gap of 2.01 eV in r²SCAN with spin–orbit coupling.", "Within 0.3 eV of their top, the valence bands have maxima at Γ (one valley, shared by 3 bands).", "The highest power factor is sought among the dopings of 10¹⁷ to 10²¹ per cm³ that give the coefficient the carriers' own sign, and leave the Fermi level within 0.5 eV of the gap. At 600 and 900 K it is still rising at one of those limits.", "The remaining notes are on the crystal's structure and ground state.", "The crystal lies 56 meV per atom above another structure of this formula, one from the Materials Project in space group Cmc2_1."]}, "run_times": {"this_property": ["r²SCAN+SOC single point with band energies, 4 runs (22 atoms, 3×3×3 k-mesh): from 10 s (bands at 3 k-points) to 45 s (bands at 35 k-points) on 16 vCPUs (Intel Xeon), summing to 79 s.", "Gaussian-process model of a hybrid's correction to the bands, 3 runs: 1 to 2 s each on 4 vCPUs (AMD EPYC), summing to 5 s.", "HSE06+SOC single point with band energies, 3 runs (22 atoms, 16 k-points, light settings): from 93 s (bands at 9 k-points) to 1.8 min (bands at 8 k-points) on 32 vCPUs (Intel Xeon), summing to 4.9 min.", "BoltzTraP2, band interpolation and Boltzmann transport (22 atoms, 12 bands, 22 irreducible k-points): 4 s on 4 vCPUs (AMD EPYC).", "BoltzTraP2, band interpolation and search for valleys (22 atoms, 12 bands, 22 irreducible k-points): 3 s on 4 vCPUs (AMD EPYC).", "Together these used 3.0 vCPU-hours."]}}